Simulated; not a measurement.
{"formula": "Mn3GeC", "space_group": "I4/mcm", "property": "surface energy and work function", "of": {"face": "(1 1 0)", "terminations": ["Mn, with Mn2C2 at 0.58 Å beneath it as cut", "Mn2Ge2, with Mn at 1.29 Å beneath it as cut"]}, "method": {"name": "r²SCAN on a slab", "program": "dft", "known_error": "In our r²SCAN tests on four faces of Fe and Ni, work functions were 0.25 to 1.0 eV too low, and Fe's mean surface energy matched measurement; other magnets' are untested."}, "notes": ["The slab was started in the crystal's magnetic order, and no other was tried at the face.", "The surface stress is rough: in our test on one face of a metal, it went from 0.8 to 1.9 N/m with the mesh and the thickness.", "The moments are sizes, for each element's outermost atoms, however deep those lie. Each is within a sphere whose radius is about 0.4 of its atom's shortest bond, so a change in that bond at the face changes the value by that alone.", "The cut breaks 28.9 Mn–Mn (2.58 to 2.86 Å), 19.3 Mn–Ge (2.45 to 2.64 Å) and 6.4 Mn–C (1.95 Å) bonds per nm², for the two new faces together.", "The slab's two sides differ, so its energy and stress are their means, and any pair of numbers is in the order of the terminations.", "The slab is bare and stoichiometric. A learned potential (PET-OMat) chose its cut and starting positions, from which r²SCAN relaxed it, with its middle held. A reconstruction may have been missed, and no other thickness was tried.", "The remaining notes are on the crystal's structure and ground state.", "A real form can lie above another if it is made at high pressure or temperature. DFT can also misrank two forms, as r²SCAN puts rutile above anatase, and hcp Co above bcc.", "r²SCAN can give a metal moments that are too large, or that the real one lacks, and can choose the wrong order."], "values": {"mean_surface_energy_J_per_m2": 1.49, "work_function_eV": [4.36, 4.14], "mean_tensile_surface_stress_averaged_over_directions_N_per_m": 1.4, "outer_atoms_move_out_from_slab_middle_A": [{"Mn": -0.07}, {"Ge": 0.05, "Mn": 0.07}], "moment_within_spheres_of_topmost_atoms_μB": [{"Mn": 3.3}, {"Mn": 3.35}], "their_moment_within_spheres_in_the_crystal_μB": [{"Mn": 2.0}, {"Mn": 2.0}]}, "structure": {"cell": {"a": 5.28, "c": 8.343}, "sites": [["Mn", "4a", 0, 0, 0.25], ["Mn", "8h", 0.1727, 0.6727, 0], ["Ge", "4b", 0, 0.5, 0.25], ["C", "4c", 0, 0, 0]], "relaxed_in": "r²SCAN", "starting_structure": "a measured one from the Crystallography Open Database", "slab": {"atoms": 30, "thickness_A": 11.2, "surface_cell": {"a": 5.6, "b": 5.6, "gamma": 96.3}}}, "ground_state": {"method": "r²SCAN", "program": "dft", "energy_above_hull_meV_per_atom": 37, "magnetic_order": "ferrimagnetic"}, "notes_on_the_results": {"notes": ["The remaining notes are on the crystal's structure and ground state.", "The crystal lies 37 meV per atom above another structure of this formula, one built by analogy with a form of V₃GeC, in space group Cmcm."]}, "run_times": {"this_property": ["The learned potential PET-OMat, first guess at the structure, which DFT may not use (10 atoms): 8 s on 4 vCPUs (AMD EPYC).", "The learned potential PET-OMat, screening and relaxations of candidate slabs, 3 runs (at most 96 atoms): from 41 s (1 face) to 3.0 min (12 faces) on 16 vCPUs (AMD EPYC), summing to 4.8 min.", "r²SCAN relaxation in a fixed cell, 4 runs (spin-polarised, cell with vacuum): from 67 s (30 atoms, 49 k-points, 8 steps) to 5.6 min (60 atoms, 28 k-points, 7 steps) on 16 vCPUs (AMD EPYC), summing to 11 min.", "r²SCAN single point, 8 runs (spin-polarised): from 40 s (10 atoms, 1,800 k-points) to 3.6 min (60 atoms, 66 k-points, cell with vacuum) on 16 vCPUs (AMD EPYC), summing to 13 min.", "Together these used 7.8 vCPU-hours.", "These runs were for 4 cuts of its faces together."]}}